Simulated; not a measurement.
{"formula": "PdRh2S4", "space_group": "Fd-3m", "property": "orbital make-up of the electronic states", "method": {"name": "r²SCAN, with Löwdin's projections of the states", "program": "our DFT code", "known_error": "In our tests on 61 crystals, our DFT code and VASP agreed within 0.05 eV on a centre and 1 point on a share nine times in ten, but another choice of orbitals often changes a share by 10 to 60% of itself, and typically moves a centre by 0.1 eV, or by 0.3 for an early metal's d and 0.7 for a metal's p."}, "notes": ["Our DFT code projects the states on free atoms' orbitals, made orthogonal by Löwdin's method, and our own script averages over energy, so counts and shares are approximate.", "A shell's centre is the mean energy of the middle 80% of its filled states, over all its element's atoms, and its marks are the means around their 10% and 90% points. Its count includes its share of the bonds, so a formally empty shell has one too.", "Energies are from the Fermi level, and states are counted down to −12 eV, or −17 for S 3p. A shell may have gaps between its marks, so its centre is a mean and needn't be a level. Weight in a distant band can pull a mark far out, and the centre too.", "Densities of states are of both spins, and are converged to about 5%, except beside narrow peaks and in dips. Those at the Fermi level are averaged over about 0.1 eV, so beside a steep edge they take in its tail.", "The rest of the states lies in shells that aren't named, such as most elements' outer s, or in no orbital, as between the atoms. Most metals' empty p shells aren't projected on, so their neighbours' counts and shares take in part of that weight."], "values": {"filled_shells": {"Pd 4d": {"electrons_per_atom": 8.9, "centre_eV": -2.93, "lower_mark_eV": -5.5, "upper_mark_eV": -0.9}, "Rh 4d": {"electrons_per_atom": 7.8, "centre_eV": -2.94, "lower_mark_eV": -5.8, "upper_mark_eV": -0.9}, "S 3p": {"electrons_per_atom": 4.4, "centre_eV": -4.23, "lower_mark_eV": -6.3, "upper_mark_eV": -1.0}}, "states_at_the_fermi_level_per_eV_per_atom": 0.63, "mean_states_per_eV_per_atom_in_ranges_from_the_fermi_level": {"−1.5 to 0 eV": 0.72, "−0.3 to 0 eV": 0.58, "0 to 0.3 eV": 0.6, "0 to 1.5 eV": 0.21}, "shares_at_the_fermi_level_percent": {"S 3p": 46, "Rh 4d": 25, "Pd 4d": 23, "the rest": 6}, "states_at_the_fermi_level_per_eV_per_atom_of_its_element": {"Pd 4d": 1.01, "Rh 4d": 0.56, "S 3p": 0.51}}, "structure": {"origin_choice": 2, "cell": {"a": 9.906}, "sites": [["Pd", "8a", 0.125, 0.125, 0.125], ["Rh", "16d", 0.5, 0.5, 0.5], ["S", "32e", 0.2614, 0.2614, 0.2614]], "relaxed_in": "r²SCAN", "starting_structure": "a calculated one, made by putting other elements into a structure from the Materials Project or the Crystallography Open Database and relaxing it with the learned potential PET-OMat"}, "ground_state": {"method": "r²SCAN", "program": "our DFT code", "energy_above_hull_meV_per_atom": 46, "magnetic_order": "none"}, "notes_on_the_results": {"notes": ["Within 1.5 eV of the Fermi level the density of states, per eV and atom and averaged over about 0.1 eV, is highest (1.50) at the lower end of that range. Unaveraged, it is under 0.002, as in a gap or a very light band, from about +0.48 to +1.23 eV."]}, "run_times": {"this_property": ["Our DFT code, r²SCAN single point with density of states (14 atoms, 6×6×6 k-mesh, 12×12×12 k-mesh for the density of states): 16 s on 16 vCPUs (AMD EPYC)."]}}